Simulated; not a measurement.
{"formula": "Y4PtZn2Al", "space_group": "R-3m", "property": "relaxed structure and formation energy", "method": {"name": "r²SCAN", "program": "dft", "known_error": "On alloys and other crystals with few anions or none in our tests, it missed measured formation enthalpies by 0.05 eV per atom and volumes by 1.5% on average. Its competing phases and elements may have used any of our builds. Put on one zero, their energies agreed within 0.13 meV per atom in nine of ten, but about one magnetic run in fifty ended in another state."}, "notes": ["A learned potential took the relaxation's first steps, and DFT finished it. No distortion of lower symmetry was looked for, except any that an order of spins or orbitals brings, so the crystal may be unstable against one.", "The values with spin–orbit coupling rest on a further run, with no atom moved. All the others leave it out.", "The hull is built from a list of measured and predicted phases of these elements, in the same method. Most of those were relaxed by a learned potential and then loosely by DFT, which in a few left the potential's cell as it was.", "In our tests the cohesive energies of 22 transition metals missed by 0.4 eV per atom on average, and a compound carries its elements' errors in proportion.", "The states at the Fermi level are averaged over about 0.1 eV.", "A label such as Y1 counts that element's sites, in the structure's order.", "The formation energy is relative to hcp Y (ferromagnetic in r²SCAN, unlike the real metal; the moments lower that metal by about 40 meV per Y atom), fcc Pt, hcp Zn and fcc Al.", "Our list of phases has no other structure of this formula, so none was compared."], "structure": {"cell": {"a": 5.026, "c": 24.531}, "sites": [["Y", "6c", 0, 0, 0.12], ["Y", "6c", 0, 0, 0.3709], ["Pt", "3a", 0, 0, 0], ["Zn", "6c", 0, 0, 0.2431], ["Al", "3b", 0, 0, 0.5]], "relaxed_in": "r²SCAN", "before_relaxation": {"source": "a calculated one from the Alexandria database", "space_group": "R-3m", "cell": {"a": 5.039, "c": 24.712}, "sites": [["Y", "6c", 0, 0, 0.1207], ["Y", "6c", 0, 0, 0.3715], ["Pt", "3a", 0, 0, 0], ["Zn", "6c", 0, 0, 0.2437], ["Al", "3b", 0, 0, 0.5]]}}, "values": {"formation_energy_eV_per_atom": -0.648, "energy_above_hull_meV_per_atom": 24, "cohesive_energy_eV_per_atom": 4.24, "band_gap_eV": 0.0, "states_at_fermi_level_per_eV_per_atom": 0.47, "unenhanced_sommerfeld_coefficient_mJ_per_K2_per_mol_of_atoms": 1.1, "density_g_per_cm3": 6.58, "volume_Å3_per_atom": 22.36, "magnetic_order": "none", "formation_energy_with_spin_orbit_eV_per_atom": -0.644, "band_gap_with_spin_orbit_eV": 0.0, "states_at_fermi_level_with_spin_orbit_per_eV_per_atom": 0.46, "dimensions_of_bonding": 3, "is_polar": false, "nearest_neighbours_Å": {"Y–Pt": 2.94, "Y–Zn": 2.99, "Y–Al": 3.12}, "neighbours": {"Y1": "1 Pt at 2.94 Å, 4 Zn (3 at 2.99 and 1 at 3.02 Å), 3 Al at 3.12 Å and 6 Y (3 at 3.54 and 3 at 3.70 Å)", "Y2": "3 Pt at 3.04 Å, 4 Zn (1 at 3.14 and 3 at 3.18 Å), 1 Al at 3.17 Å and 6 Y (3 at 3.44 and 3 at 3.54 Å)", "Pt": "8 Y (2 at 2.94 and 6 at 3.04 Å) [cube]", "Zn": "8 Y at 2.99 to 3.18 Å", "Al": "8 Y (6 at 3.12 and 2 at 3.17 Å)"}, "shortest_distances_of_other_pairs_Å": {"Zn–Al": 3.45, "Pt–Zn": 3.65}, "lowest_mixture_of_other_formulas": [{"formula": "YZn", "space_group": "Pm-3m", "share_of_atoms": 0.5, "formation_energy_eV_per_atom": -0.385, "structure_is_from": "the Materials Project"}, {"formula": "Y4PtAl", "space_group": "F-43m", "share_of_atoms": 0.25, "formation_energy_eV_per_atom": -0.677, "structure_is_from": "Alexandria"}, {"formula": "YPtAl", "space_group": "Pnma", "share_of_atoms": 0.25, "formation_energy_eV_per_atom": -1.241, "structure_is_from": "the Materials Project"}], "energy_above_that_mixture_meV_per_atom": 24}, "notes_on_the_results": {"notes": ["No lower state came from starting with parallel or opposed spins."]}, "run_times": {"relaxation_and_ground_state": ["The learned potential PET-MAD, first guess at the structure, which DFT may not use (8 atoms): 11 s on 4 vCPUs (AMD EPYC).", "r²SCAN single point, 11 runs: from 7 s (8 atoms, 196 k-points, light settings) to 26 s (16 atoms, 98 k-points, spin-polarised, light settings) on 4 vCPUs (AMD EPYC), summing to 2.6 min.", "r²SCAN relaxation (8 atoms, 256 k-points, 4 steps): 9 s on 16 vCPUs (AMD EPYC).", "r²SCAN single point with band energies (8 atoms, 256 k-points, bands at 150 k-points): 9 s on 16 vCPUs (AMD EPYC).", "r²SCAN single point with density of states (8 atoms, 108 k-points, 864-point k-mesh for the density of states): 15 s on 4 vCPUs (AMD EPYC).", "r²SCAN+SOC single point with density of states (8 atoms, 108 k-points, 864-point k-mesh for the density of states): 13 s on 16 vCPUs (AMD EPYC).", "Together these used 21 vCPU-minutes."]}}